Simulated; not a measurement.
{"formula": "CuFeRh4S8", "space_group": "F-43m", "property": "band gap and magnetic moments under pressure", "method": {"name": "r²SCAN, from cells of slightly less and more volume with the shape and atoms relaxed, at 0 K", "program": "dft", "known_error": "In our tests of r²SCAN on nine mostly stiff crystals without moments, the gap's dE/d ln V was on average 1.0 eV from the measured one and its dE/dP 7 meV per GPa, though a soft crystal's error per GPa can be many times that, and those tests say nothing of a magnet's slopes."}, "notes": ["The remaining notes are on the crystal's structure and ground state.", "r²SCAN's large moments can open a gap in a chalcogenide or pnictide of Fe, Co or Ni that is really a metal, as FeSe is, though a real gap may also be over twice as wide.", "r²SCAN can choose the wrong magnetic order, or give one to a crystal that really has none."], "caution": "Some of these results are doubtful; see the notes after them.", "values": {"gap_slope_with_pressure_meV_per_GPa": -8.7, "gap_slope_with_log_volume_eV": 1.0, "least_direct_gap_slope_with_log_volume_eV": 1.11, "log_moment_slope_with_log_volume": 0.32, "hydrostatic_bulk_modulus_GPa": 115}, "structure": {"cell": {"a": 9.854}, "sites": [["Cu", "4a", 0, 0, 0], ["Fe", "4c", 0.25, 0.25, 0.25], ["Rh", "16e", 0.6265, 0.6265, 0.6265], ["S", "16e", 0.3837, 0.3837, 0.3837], ["S", "16e", 0.8648, 0.8648, 0.8648]], "relaxed_in": "r²SCAN", "starting_structure": "a calculated one from the Materials Project"}, "ground_state": {"method": "r²SCAN", "program": "dft", "energy_above_hull_meV_per_atom": 0, "band_gap_eV": 0.54, "magnetic_order": "antiferromagnetic"}, "notes_on_the_results": {"notes": ["With 2% less and more volume (steps of 0.02 in ln V), and the shape and atoms relaxed, in the same magnetic order, the pressure changes by +2.40 and −2.19 GPa, which is a bulk modulus of 115 GPa.", "The r²SCAN gap changes by −20 meV when squeezed and by +20 meV when stretched, so dE/d ln V is 1.00 eV and dE/dP is −8.7 meV per GPa.", "The least direct gap changes by −23 meV when squeezed and by +21 meV when stretched, so its dE/d ln V is 1.11 eV and its dE/dP is −9.7 meV per GPa.", "The integral of the spin density's size, which is 0.32 μB per atom, changes by −0.69% when squeezed and by +0.60% when stretched, so d ln m/d ln V is 0.32.", "A slope of under 1 eV in the volume is within the method's error, so even its sign is unsure."]}, "run_times": {"this_property": ["r²SCAN relaxation in a fixed cell, 5 runs (28 atoms, 108 k-points, spin-polarised): from 42 s (1 step) to 84 s (2 steps) on 16 vCPUs (Intel Xeon), summing to 5.6 min.", "r²SCAN single point with band energies, 3 runs (28 atoms, 108 k-points, spin-polarised): from 48 s to 73 s (both of those: bands at 31 k-points) on 16 vCPUs (Intel Xeon), summing to 2.9 min.", "Together these used 2.3 vCPU-hours."]}}